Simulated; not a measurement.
{"formula": "V6AlP", "space_group": "Pm-3", "property": "relaxed structure and formation energy", "method": {"name": "r²SCAN", "program": "dft", "known_error": "On magnetic metals in our tests, it missed measured formation enthalpies by 0.08 eV per atom and volumes by 2% on average. Its competing phases and elements may have used any of our builds. Put on one zero, their energies agreed within 0.13 meV per atom in nine of ten, but about one magnetic run in fifty ended in another state."}, "notes": ["A learned potential took the relaxation's first steps, and DFT finished it. No distortion of lower symmetry was looked for, except any that an order of spins or orbitals brings, so the crystal may be unstable against one.", "The hull is built from a list of measured and predicted phases of these elements, in the same method. Most of those were relaxed by a learned potential and then loosely by DFT, which in a few left the potential's cell as it was.", "In our tests the cohesive energies of 22 transition metals missed by 0.4 eV per atom on average, and a compound carries its elements' errors in proportion.", "The states at the Fermi level are averaged over about 0.1 eV.", "The formation energy is relative to bcc V, fcc Al and black P (measured enthalpies usually start from red P or else from white P, which lies higher).", "Our list of phases has no other structure of this formula, so none was compared."], "caution": "Some of these results are doubtful; see the notes after them.", "values": {"formation_energy_eV_per_atom": -0.433, "energy_above_hull_meV_per_atom": 74, "cohesive_energy_eV_per_atom": 4.81, "band_gap_eV": 0.0, "states_at_fermi_level_per_eV_per_atom": 1.11, "unenhanced_sommerfeld_coefficient_mJ_per_K2_per_mol_of_atoms": 2.63, "density_g_per_cm3": 5.84, "volume_Å3_per_atom": 12.92, "magnetic_order": "ferromagnetic", "kind_of_order_is_decided_in_this_method": false, "net_moment_μB_per_formula_unit": 1.25, "dimensions_of_bonding": 3, "is_polar": false, "nearest_neighbours_Å": {"V–V": 2.26, "V–P": 2.61, "V–Al": 2.64}, "neighbours": {"V": "10 V (1 at 2.26, 1 at 2.43 and 8 at 2.87 Å), 2 P at 2.61 Å and 2 Al at 2.64 Å", "Al": "12 V at 2.64 Å [icosahedron]", "P": "12 V at 2.61 Å [distorted PV₁₂ icosahedron]"}, "lowest_mixture_of_other_formulas": [{"formula": "V3Al", "space_group": "Fm-3m", "share_of_atoms": 0.5, "formation_energy_eV_per_atom": -0.278, "structure_is_from": "our own calculations"}, {"formula": "V3P", "space_group": "P4_2/n", "share_of_atoms": 0.5, "formation_energy_eV_per_atom": -0.735, "structure_is_from": "the Materials Project"}], "energy_above_that_mixture_meV_per_atom": 74}, "structure": {"cell": {"a": 4.692}, "sites": [["V", "6f", 0.2587, 0, 0.5], ["Al", "1a", 0, 0, 0], ["P", "1b", 0.5, 0.5, 0.5]], "relaxed_in": "r²SCAN", "before_relaxation": {"source": "a calculated one, made by putting other elements into a structure from the Materials Project or the Crystallography Open Database and relaxing it with the learned potential PET-OMat", "space_group": "Pm-3", "cell": {"a": 4.714}, "sites": [["V", "6f", 0.2568, 0, 0.5], ["Al", "1a", 0, 0, 0], ["P", "1b", 0.5, 0.5, 0.5]]}}, "notes_on_the_results": {"notes": ["The magnetic order is undecided, since the lowest states are too close to rank with confidence. DFT often gives a metal weak moments that the real one lacks, so this one's may not be real."]}, "run_times": {"relaxation_and_ground_state": ["The learned potential PET-OMat, first guess at the structure, which DFT may not use (8 atoms): 9 s on 4 vCPUs (AMD EPYC).", "r²SCAN single point, 7 runs (8 atoms): from 7 s (5×5×5 k-mesh, spin-polarised) to 37 s (432 k-points, spin-polarised, light settings) on 4 vCPUs (AMD EPYC), summing to 1.7 min.", "r²SCAN single point, 3 runs (16 atoms, spin-polarised, light settings): from 8 s (6×6×6 k-mesh) to 23 s (216 k-points) on 16 vCPUs, summing to 39 s.", "r²SCAN relaxation (8 atoms, 432 k-points, spin-polarised, 4 steps): 8 s on 16 vCPUs (AMD EPYC).", "r²SCAN single point with band energies (8 atoms, 864 k-points, bands at 121 k-points, spin-polarised): 8 s on 16 vCPUs (AMD EPYC).", "Together these used 22 vCPU-minutes."]}}